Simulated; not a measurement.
{"formula": "Li15Nb16O48", "space_group": "R3", "property": "orbital make-up of the electronic states", "method": {"name": "r²SCAN, with Löwdin's projections of the states", "program": "our DFT code", "known_error": "In our tests on 61 crystals, our DFT code and VASP agreed within 0.05 eV on a centre and 1 point on a share nine times in ten, but another choice of orbitals often changes a share by 10 to 60% of itself, and typically moves a centre by 0.1 eV, or by 0.3 for an early metal's d and 0.7 for a metal's p."}, "notes": ["Our DFT code projects the states on free atoms' orbitals, made orthogonal by Löwdin's method, and our own script averages over energy, so counts and shares are approximate.", "A shell's centre is the mean energy of the middle 80% of its filled states, over all its element's atoms, and its marks are the means around their 10% and 90% points. Its count includes its share of the bonds, so a formally empty shell has one too.", "What a shell has below the lowest energy that is counted, as in the 2s bands of N, O and F, is left out, so its count can be short.", "Energies are from the Fermi level, and states are counted down to −12 eV. A shell may have gaps between its marks, so its centre is a mean and needn't be a level. Weight in a distant band can pull a mark far out, and the centre too.", "Densities of states are of both spins, and are converged to about 5%, except beside narrow peaks and in dips. Those at the Fermi level are averaged over about 0.1 eV, so beside a steep edge they take in its tail.", "The rest of the states lies in shells that aren't named, such as most elements' outer s, or in no orbital, as between the atoms. Most metals' empty p shells aren't projected on, so their neighbours' counts and shares take in part of that weight.", "The remaining notes are on the crystal's structure and ground state.", "Without a U, r²SCAN can turn an insulating oxide or halide with moments into a metal.", "r²SCAN can give a metal moments that are too large, or that the real one lacks, and can choose the wrong order."], "caution": "The crystal's structure or ground state is in some doubt; see the notes after the results.", "structure": {"cell": {"a": 10.285, "c": 27.79}, "sites": [["Li", "3a", 0, 0, 0], ["Li", "3a", 0, 0, 0.2489], ["Li", "3a", 0, 0, 0.4978], ["Li", "9b", 0.0004, 0.4997, 0.248], ["Li", "9b", 0.0021, 0.5014, 0.7472], ["Li", "9b", 0.003, 0.5005, 0.9971], ["Li", "9b", 0.1654, 0.3316, 0.8311], ["Nb", "3a", 0, 0, 0.1393], ["Nb", "3a", 0, 0, 0.389], ["Nb", "3a", 0, 0, 0.6391], ["Nb", "3a", 0, 0, 0.8885], ["Nb", "9b", 0.0017, 0.5009, 0.6391], ["Nb", "9b", 0.0067, 0.5042, 0.3885], ["Nb", "9b", 0.1671, 0.334, 0.2224], ["Nb", "9b", 0.1656, 0.3324, 0.4723], ["O", "9b", 0.0033, 0.3152, 0.0234], ["O", "9b", 0.0043, 0.6893, 0.2736], ["O", "9b", 0.003, 0.6896, 0.7733], ["O", "9b", 0.005, 0.1898, 0.2742], ["O", "9b", 0.005, 0.3156, 0.5245], ["O", "9b", 0.0052, 0.8147, 0.0244], ["O", "9b", 0.0052, 0.8161, 0.5238], ["O", "9b", 0.0102, 0.2033, 0.775], ["O", "9b", 0.0151, 0.851, 0.6878], ["O", "9b", 0.0163, 0.1602, 0.4408], ["O", "9b", 0.0173, 0.1612, 0.9404], ["O", "9b", 0.0172, 0.8553, 0.1905], ["O", "9b", 0.1695, 0.0223, 0.1064], ["O", "9b", 0.1713, 0.0227, 0.6066], ["O", "9b", 0.1716, 0.1484, 0.3572], ["O", "9b", 0.172, 0.1489, 0.857]], "relaxed_in": "r²SCAN", "starting_structure": "a calculated one from the Materials Project"}, "values": {"filled_shells": {"Nb 4d": {"electrons_per_atom": 2.5, "centre_eV": -3.31, "lower_mark_eV": -4.6, "upper_mark_eV": -1.3}, "O 2p": {"electrons_per_atom": 4.9, "centre_eV": -1.88, "lower_mark_eV": -4.1, "upper_mark_eV": -0.3}}, "states_at_the_fermi_level_per_eV_per_atom": null, "mean_states_per_eV_per_atom_in_ranges_from_the_fermi_level": {"−1.5 to 0 eV": 1.02, "−0.3 to 0 eV": 0.88, "0 to 0.3 eV": 0.042, "0 to 1.5 eV": 0.008}, "shares_at_the_fermi_level_percent": {"O 2p": 97, "Nb 4d": 1, "the rest": 2}, "states_at_the_fermi_level_per_eV_per_atom_of_its_element": null}, "ground_state": {"method": "r²SCAN", "program": "our DFT code", "energy_above_hull_meV_per_atom": 24, "magnetic_order": "ferromagnetic"}, "notes_on_the_results": {"notes": ["No value is given for the states at the Fermi level, since the states vary too steeply with energy there for an average to describe them.", "Within 1.5 eV of the Fermi level the density of states, per eV and atom and averaged over about 0.1 eV, is highest (1.33) at −0.65 eV. It stays above half of that from −1.53 to −0.08 eV, which reaches beyond those 1.5 eV. Within 1.5 eV of the Fermi level it is lowest (0.000) at the upper end of that range.", "The remaining notes are on the crystal's structure and ground state.", "The ground state's Fermi level lies less than 0.1 eV below a gap of about 3.9 eV, with 1 hole between them for every 79 atoms. A functional without exact exchange, or a high symmetry, can spread out a carrier that the real crystal traps."]}, "run_times": {"this_property": ["Our DFT code, r²SCAN single point with density of states (79 atoms, 5×5×5 k-mesh, 8×8×8 k-mesh for the density of states, spin-polarised): 30 min on 16 vCPUs (AMD EPYC)."]}}